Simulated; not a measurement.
{"formula": "Ca2CuZn2Sb3", "space_group": "P6_3/mmc", "property": "optical response and colour of a metal", "method": {"name": "r²SCAN+rVV10", "program": "dft", "known_error": "In our tests on 21 metals, its reflectance near 633 nm missed the measured one by 4 percentage points in the median, but by 19 to 28 in copper, TiN and AuAl₂, and in an earlier test by 38 in VN."}, "notes": ["The spectrum is that of independent particles, without local fields or spin–orbit coupling. The free electrons' damping isn't calculated, but taken as 0.1 eV. The transitions between bands are smeared by 0.1 eV, and their lifetimes, which would smooth peaks and dips, are left out.", "A reflectance is a flat surface's at normal incidence, and the colour is that of its mirror reflection in daylight. They and ε are means over polarisations. The film is free-standing and has that mean ε, and the sunlight is AM1.5G. The sphere is far smaller than the wavelength, and a value for a range is a mean over photon energy."], "caution": "Some of these results are doubtful; see the notes after them.", "structure": {"cell": {"a": 4.424, "c": 22.916}, "sites": [["Ca", "4e", 0, 0, 0.1612], ["Cu", "2c", "1/3", "2/3", 0.25], ["Zn", "4f", "1/3", "2/3", 0.5428], ["Sb", "2d", "1/3", "2/3", 0.75], ["Sb", "4f", "1/3", "2/3", 0.078]], "relaxed_in": "r²SCAN+rVV10", "starting_structure": "a calculated one, made by putting other elements into a structure from the Materials Project or the Crystallography Open Database and relaxing it with the learned potential PET-OMat"}, "values": {"unscreened_plasma_energy_of_free_electrons_eV": null, "polarisation_of_plasmon_and_onset": "none, as they are those of the mean ε", "lowest_plasmon_eV": null, "interband_onset_eV": 1.44, "reflectance_percent": {"450 nm": 49, "550 nm": 52, "633 nm": 46, "650 nm": 45}, "permittivity_at_633_nm": {"ε1": 26, "ε2": 7.3}, "interband_ε2": {"0.5 eV": 0.33, "0.75 eV": 0.25, "1 eV": 0.25, "1.25 eV": 0.29, "1.5 eV": 1.6, "2 eV": 8.3, "3 eV": 22, "5 eV": 9.6}, "colour_CIELAB": {"L*": 76, "a*": -4, "b*": 1, "C*": 5}, "sunlight_absorbed_by_an_opaque_piece_percent": 57, "daylight_through_a_10_nm_film_percent": 19, "width_of_hyperbolic_range_eV": 0.0, "absorption_of_a_small_sphere_in_water_um2_per_um3": {"400 to 700 nm": 6.4, "700 to 1350 nm": 0.33}, "mean_interband_ε2_from_800_to_2500_nm": 0.44}, "ground_state": {"method": "r²SCAN+rVV10", "program": "dft", "energy_above_hull_meV_per_atom": 0, "magnetic_order": "none"}, "notes_on_the_results": {"notes": ["In this method it is a semimetal, whose few free carriers depend on how the Fermi level is smeared. Their plasma energy comes out about 0.5 eV (0.6 across c and 0.2 along c), which is too rough to count as a value, and the plasmon gets none either.", "Up to 8 eV, the mean ε₂ of the transitions between bands has local peaks of 25 at 2.4 eV and 25 at 3.1 eV. It first reaches 1 at 1.44 eV.", "The absorption of a small sphere of it in water has no strong, clear peak between 0.5 and 5 eV, but rises to 56 μm² per μm³ by 5 eV. The sphere's plasmon needs ε₁ near −3.5 and a small ε₂.", "From 3.83 eV to 4.82 eV, ε₁ is negative for one polarisation and positive for another, and that is the widest of several such stretches. But to count as hyperbolic it has to be larger in size than ε₂ in both, and no such range is 0.05 eV wide. Within that stretch it comes nearest at 4.58 eV, where ε is −3.2 + 11i across c and 3.3 + 11i along c.", "The remaining notes are on the crystal's structure and ground state.", "The ground state's bands, in r²SCAN+rVV10, touch or overlap only slightly, and that functional can close a real gap."]}, "run_times": {"this_property": ["r²SCAN+rVV10 single point with independent-particle optics (16 atoms, 200 k-points, 238 bands, k·p interpolation between the k-points): 5.0 min on 4 vCPUs (Intel Xeon)."]}}